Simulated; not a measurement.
{"title": "The resistivity that dilute B adds to VSi2", "method": "Plane-wave PAW DFT in our DFT code, at 570 eV with a Fermi–Dirac smearing of 0.1 eV. In a small cell of 72 sites, r²SCAN relaxed each defect from one or more shaken starts with no symmetry, and the lowest end was searched for lower electronic and magnetic states in each functional but LAK, which is run without spin, and only where r²SCAN finds no moment. A moment that gains under 0.01 eV is dropped. That form, and up to two within 0.2 eV of it, were then relaxed with their symmetry held in a large cell of 243 sites at the crystal's own lattice, which chose between them. The resistivity is that of a lone defect in the infinite metal, to all orders in the large cell's self-consistent potential (on 4×4×4 k-points), and is averaged over its equivalent sites and orientations. One at.% is one defect for each 100 of the crystal's atoms. At the V site, a separate search in that small cell began with the guest in holes beside the empty site, or in the place of an unlike neighbour that had moved onto it. A few of its lowest new ends were further starts, and were ranked in the large cell too. One is taken if it's lower by about 0.02 eV or more. At the V site, a lower form of another sort, with the guest well off that site or a host atom off its own, is given separately, as a pair. Its gain is from the final runs, while the energies of the next lowest ends are the relaxations', so the two can differ. PBEsol, RPBE and LAK take the same structure, scaled to their own volume of the crystal. It's the cold, dilute limit, with no phonons, clusters or Kondo effect, and with no spin–orbit coupling unless that is named.", "our tests": "In our r²SCAN tests on about ten symmetric defects in six good metals, a denser mesh or a smearing of 0.04 eV changed the resistivity by at most 2%, and a cell of half the size by at most 4% (or 5% for one very weak scatterer). On 28 impurities' places, about twice as many fresh starts of the same kinds found nothing lower by more than about 0.01 eV, but other kinds of start often did. The functionals' spread is no bound on the error. Every guest between the sites also had a separate search, which began with it in a host atom's place. That found a lower form for about one in twelve, all in compounds, and their records give that form or tell of it. About half of all the guests between the sites also had a wider search in VASP, which led to a form lower than ours for about 4% of them, so some of the rest probably have one too. Where H, B, C, N, O, F, P, S, Cl or Ar stands for a host atom, it was also searched from farther off that site. That found a lower form or pair at about one site in five, as their records say. Other guests had that search only in a few roomy hosts. About 600 of the searched sites also had a wider search in VASP, which led to a still lower form or pair at about 4% of them, so some of the rest probably have one too.", "lab check": "This method passed its lab check on elemental metals. The main method differed from the measured residual resistivities of 67 solutes and vacancies, in 12 elemental metals, by 30% on average, where our limit for passing is 35%. The 6 vacancies were off by a factor of 1.6 on average (5 too high), and the 12 solutes in cobalt by a factor of 1.6 on average (11 too low). The worst was a magnetic solute, too low by a factor of 4.9 in r²SCAN, but within a quarter in three other functionals. The main method differed from 6 less certain values, among them Ru's only two, by a factor of 2.3 on average. We found no measurement for Rh, Ir or a compound.", "host": {"formula": "VSi2", "structure": "C40", "space group": "P6_222 (180)", "a, b and c in r²SCAN, Å": [4.529, 4.529, 6.33]}, "defects": [{"defect": "B between the sites", "the added resistivity in the dilute limit, in µΩ·cm per at.%, as a mean over directions": {"r²SCAN": 43.2, "PBEsol": 38.8, "RPBE": 39.5, "LAK": 43.7}, "the methods' range, as % of their mean": 12, "that resistivity along each axis, in r²SCAN": {"a": 54.2, "c": 21.0}, "that resistivity from the small cell, in r²SCAN": {"relaxed": 40.2}, "the relaxed defect, in r²SCAN": {"nearest atoms' distances from it, Å (and those of their sites in the perfect crystal)": ["4 Si at 1.96 (1.66)"], "largest move of a host atom, Å": 0.31, "swelling of the crystal at a fixed number of sites, Å³, from the stress": 7.2, "Bader charge, e": -2.64, "host atoms' median Bader charges, e": {"V": 0.88, "Si": -0.44}}, "search": {"starts": 7, "of which ended in this form": 3, "next lowest ends, in r²SCAN": [{"eV higher, in the small cell": 1.03, "nearest atoms": {"Si": 4, "V": 4}, "shortest distance, Å": 1.96}, {"eV higher, in the small cell": 2.07, "nearest atoms": {"V": 2, "Si": 4}, "shortest distance, Å": 1.86}]}, "doubts": ["Some of these results are doubtful; see the notes after them."], "notes_on_the_results": {"doubts": ["Defects add very much in this crystal, as they do in semimetals. The value is only the slope at vanishing concentration, with the pure, cold crystal's Fermi level. A whole at.% would shift and blur the bands, and may add far less, as it may at room temperature."]}}, {"defect": "B off the middle of the V site", "the added resistivity in the dilute limit, in µΩ·cm per at.%, as a mean over directions": {"r²SCAN": 65.8, "PBEsol": 58.7, "RPBE": 61.5, "LAK": 70.7}, "the methods' range, as % of their mean": 19, "that resistivity along each axis, in r²SCAN": {"a": 81.5, "c": 34.5}, "that resistivity from the small cell, in r²SCAN": {"relaxed": 65.8, "with the host's atoms left on their sites": 64.0}, "the relaxed defect, in r²SCAN": {"nearest atoms' distances from it, Å (and those of their sites in the perfect crystal)": ["1 V at 2.06 (2.03)", "1 Si at 2.07 (1.98)", "1 Si at 2.14 (2.14)", "1 Si at 2.16 (2.05)", "1 Si at 2.16 (2.20)"], "largest move of a host atom, Å": 0.12, "distance from the site's middle, Å": 1.08, "swelling of the crystal at a fixed number of sites, Å³, from the stress": 1.0, "Bader charge, e": -1.45, "host atoms' median Bader charges, e": {"V": 0.88, "Si": -0.44}}, "search": {"starts": 7, "of which ended in this form": 4, "next lowest ends, in r²SCAN": [{"eV higher, in the small cell": 0.82, "nearest atoms": {"Si": 5, "V": 1}, "shortest distance, Å": 2.0}, {"eV higher, in the small cell": 0.87, "nearest atoms": {"Si": 6}, "shortest distance, Å": 2.01}, {"eV higher, in the small cell": 1.39, "nearest atoms": {"Si": 5, "V": 1}, "shortest distance, Å": 1.99}]}, "doubts": ["Some of these results are doubtful; see the notes after them."], "notes_on_the_results": {"doubts": ["Defects add very much in this crystal, as they do in semimetals. The value is only the slope at vanishing concentration, with the pure, cold crystal's Fermi level. A whole at.% would shift and blur the bands, and may add far less, as it may at room temperature.", "In r²SCAN it's only metastable, since the same atoms are 0.96 eV lower as a pair: B in a hole 2.6 Å from a vacancy on the V site."]}}, {"defect": "B on the Si site", "the added resistivity in the dilute limit, in µΩ·cm per at.%, as a mean over directions": {"r²SCAN": 9.11, "PBEsol": 7.71, "RPBE": 7.76, "LAK": 9.55}, "the methods' range, as % of their mean": 22, "that resistivity along each axis, in r²SCAN": {"a": 11.6, "c": 4.22}, "that resistivity from the small cell, in r²SCAN": {"relaxed": 8.29, "with the host's atoms left on their sites": 9.18}, "the relaxed defect, in r²SCAN": {"nearest atoms' distances from it, Å (and those of their sites in the perfect crystal)": ["2 Si at 2.32 (2.47)", "2 V at 2.43 (2.49)", "1 Si at 2.44 (2.56)", "2 Si at 2.58 (2.64)", "2 V at 2.59 (2.60)", "1 V at 2.59 (2.64)"], "largest move of a host atom, Å": 0.14, "swelling of the crystal at a fixed number of sites, Å³, from the stress": -6.2, "Bader charge, e": -0.8, "host atoms' median Bader charges, e": {"V": 0.88, "Si": -0.44}}, "search": {"starts": 7, "of which ended in this form": 5, "next lowest ends, in r²SCAN": [{"eV higher, in the small cell": 3.07, "nearest atoms": {"Si": 3, "V": 3}, "shortest distance, Å": 1.96}, {"eV higher, in the small cell": 3.27, "nearest atoms": {"Si": 3, "V": 3}, "shortest distance, Å": 1.95}]}, "doubts": ["Some of these results are doubtful; see the notes after them."], "notes_on_the_results": {"doubts": ["Defects add very much in this crystal, as they do in semimetals. The value is only the slope at vanishing concentration, with the pure, cold crystal's Fermi level. A whole at.% would shift and blur the bands, and may add far less, as it may at room temperature."]}}], "lower pairs": [{"defect": "B in a hole 2.6 Å from a vacancy on the V site", "the added resistivity in the dilute limit, in µΩ·cm per at.%, as a mean over directions": {"r²SCAN": 87.8, "PBEsol": 78.9, "RPBE": 81.9, "LAK": 91.9}, "the methods' range, as % of their mean": 15, "its energy less that of B off the middle of the V site, which has the same atoms, eV": {"r²SCAN": -0.96, "PBEsol": -0.62, "RPBE": -0.8}, "that resistivity along each axis, in r²SCAN": {"a": 110.0, "c": 43.8}, "that resistivity from the small cell, in r²SCAN": {"relaxed": 85.5, "with the host's atoms left on their sites": 79.3}, "the relaxed defect, in r²SCAN": {"nearest atoms' distances from it, Å (and those of their sites in the perfect crystal)": ["1 Si at 1.93 (1.59)", "1 Si at 1.95 (1.67)", "1 Si at 1.95 (1.68)", "1 Si at 1.96 (1.69)"], "largest move of a host atom, Å": 0.35, "distance from the site's middle, Å": 2.56, "swelling of the crystal at a fixed number of sites, Å³, from the stress": 6.4, "Bader charge, e": -2.65, "host atoms' median Bader charges, e": {"V": 0.88, "Si": -0.44}}, "search": {"starts": 8, "of which ended in this form": 1, "next lowest ends, in r²SCAN": [{"eV higher, in the large cell": 0.96, "nearest atoms": {"V": 1, "Si": 4}, "shortest distance, Å": 2.06}]}, "doubts": ["Some of these results are doubtful; see the notes after them."], "notes_on_the_results": {"doubts": ["Defects add very much in this crystal, as they do in semimetals. The value is only the slope at vanishing concentration, with the pure, cold crystal's Fermi level. A whole at.% would shift and blur the bands, and may add far less, as it may at room temperature."]}}], "where it sits": {"about": "Each place's energy over the lowest one's, in eV, with any host atom that it replaces returned to the crystal. Vibrations are left out, and this doesn't say how much dissolves. The energies depend on the host's chemical potentials, and are given at the two outer bounds, where one of its own point defects costs nothing. A compound that forms a second phase first can stop an eV or more short of either. A functional is left out if those defects lack it, or if in it they would form by themselves. A place that is lowest at both bounds is lowest at any composition, and otherwise these don't settle it.", "at the bound that is rich in V": {"between the sites": {"r²SCAN": 0.77, "PBEsol": 0.94, "RPBE": 0.81}, "off the middle of the V site": {"r²SCAN": 4.79, "PBEsol": 4.74, "RPBE": 4.43}, "on the Si site": {"r²SCAN": 0.0, "PBEsol": 0.0, "RPBE": 0.0}, "in a hole 2.6 Å from a vacancy on the V site": {"r²SCAN": 3.83, "PBEsol": 4.12, "RPBE": 3.63}}, "at the bound that is rich in Si": {"between the sites": {"r²SCAN": 0.45, "PBEsol": 0.36, "RPBE": 0.41}, "off the middle of the V site": {"r²SCAN": 0.96, "PBEsol": 0.62, "RPBE": 0.8}, "on the Si site": {"r²SCAN": 1.43, "PBEsol": 1.19, "RPBE": 1.23}, "in a hole 2.6 Å from a vacancy on the V site": {"r²SCAN": 0.0, "PBEsol": 0.0, "RPBE": 0.0}}, "halfway between those": {"between the sites": {"r²SCAN": 0.0, "PBEsol": 0.05, "RPBE": 0.0}, "off the middle of the V site": {"r²SCAN": 2.26, "PBEsol": 2.08, "RPBE": 2.01}, "on the Si site": {"r²SCAN": 0.1, "PBEsol": 0.0, "RPBE": 0.01}, "in a hole 2.6 Å from a vacancy on the V site": {"r²SCAN": 1.3, "PBEsol": 1.47, "RPBE": 1.21}}}, "series": ["The resistivity of B between the sites in conductors for wiring (those whose own defects typically add over 60 µΩ·cm per at.%)", "The resistivity of foreign atoms between the sites of VSi2", "The resistivity of B in place of an atom in conductors for wiring (those whose own defects typically add over 60 µΩ·cm per at.%)", "The resistivity of foreign atoms on the V site of VSi2", "The resistivity of foreign atoms on the Si site of VSi2", "The resistivity of B paired with a vacancy or a displaced atom in conductors for wiring (those whose own defects typically add over 60 µΩ·cm per at.%)"], "structures, in r²SCAN": {"crystal": {"primitive vectors, Å": [[4.5288, 0.0, 0.0], [-2.2644, 3.9221, 0.0], [0.0, 0.0, 6.3297]], "atoms, Å": ["V -1.1322 1.961 1.0549", "V 1.1322 1.961 5.2747", "V 2.2644 0 3.1648", "Si 2.2644 2.6445 3.1648", "Si -1.158 3.2833 5.2747", "Si 1.158 3.2833 1.0549", "Si 0 1.2775 3.1648", "Si 3.4224 0.6388 5.2747", "Si 1.1064 0.6388 1.0549"], "supercell, in primitive vectors": [[3, 0, 0], [0, 3, 0], [0, 0, 3]]}, "B between the sites": {"place in the crystal, Å": [0.0, 0.0, 0.0], "nearest atoms, from there": ["B 0 0 0", "Si 1.271 0.827 1.236", "Si 1.271 -0.827 -1.236", "Si -1.271 0.827 -1.236", "Si -1.271 -0.827 1.236", "V -1.089 1.939 1.046", "V 1.089 1.939 -1.046", "V 1.089 -1.939 1.046", "V -1.089 -1.939 -1.046", "Si -0.024 1.291 3.211", "Si 0.024 1.291 -3.211", "Si 0.024 -1.291 3.211", "Si -0.024 -1.291 -3.211", "Si 3.428 0.643 -1.059", "Si 3.428 -0.643 1.059", "Si -3.428 0.643 1.059", "Si -3.428 -0.643 -1.059", "Si 1.168 3.33 1.054", "Si -1.168 3.33 -1.054", "Si -1.168 -3.33 1.054", "Si 1.168 -3.33 -1.054", "V 2.277 -0.016 3.206", "V 2.277 0.016 -3.206", "V -2.277 0.016 3.206", "V -2.277 -0.016 -3.206"]}, "B off the middle of the V site": {"place in the crystal, Å": [-1.132, 1.961, 1.055], "nearest atoms, from there": ["B -0.415 -0.773 0.631", "Si -0.001 -1.22 -2.061", "Si 0.021 1.255 -2.064", "Si -1.087 0.693 2.073", "Si 1.143 -0.594 2.09", "Si 2.235 -1.278 -0.038", "Si -2.23 1.333 -0.042", "Si 0.012 2.61 0.01", "Si 2.281 1.336 -0.008", "Si 0.002 -2.709 0.024", "Si -2.389 -1.384 -0.011", "V -2.267 -0.012 -2.121", "V 2.281 0.015 -2.139", "V -1.17 -1.976 2.126", "V 1.155 1.984 2.141", "Si 2.225 -2.582 -2.115", "Si -2.229 2.602 -2.129", "Si -1.118 3.26 2.108", "Si 2.293 2.599 -2.111", "Si 1.127 -3.254 2.145", "Si -2.279 -2.607 -2.119", "Si 3.401 0.708 2.103", "Si -3.429 -0.697 2.132", "V 3.358 -1.935 2.093", "V -3.371 1.937 2.089", "Si -1.121 0.692 -4.216"]}, "B on the Si site": {"place in the crystal, Å": [2.264, 2.645, 3.165], "nearest atoms, from there": ["B 0 -0.006 0", "Si -1.039 0.603 -1.989", "Si 1.039 0.603 1.989", "Si 0 2.432 0", "V -1.115 -0.67 2.056", "V 1.115 -0.67 -2.056", "Si -2.215 -1.326 -0.018", "Si 2.215 -1.326 0.018", "V -2.258 1.265 0.018", "V 2.258 1.265 -0.018", "V 0 -2.599 0", "Si -1.116 1.923 2.115", "Si 1.116 1.923 -2.115", "Si 1.161 -2.014 2.111", "Si -1.161 -2.014 -2.111", "V -1.126 3.234 -2.094", "V 1.126 3.234 2.094", "V -3.392 -0.685 -2.104", "V 3.392 -0.685 2.104", "Si -1.153 -3.281 2.102", "Si 1.153 -3.281 -2.102", "Si -3.425 0.64 2.11", "Si 3.425 0.64 -2.11", "Si -1.108 0.632 4.208", "Si 1.108 0.632 -4.208", "V -1.13 -0.679 -4.2", "V 1.13 -0.679 4.2"]}, "B in a hole 2.6 Å from a vacancy on the V site": {"place of the site that lost its atom, Å": [-1.132, 1.961, 1.055], "nearest atoms, from there": ["Si 1.097 -0.623 2.062", "Si -1.056 0.575 2.122", "Si -0.003 -1.307 -2.061", "Si 0.151 1.09 -2.203", "B -1.172 2.008 -1.083", "Si 2.233 -1.325 -0.019", "Si 0.033 -2.599 0.041", "Si 2.276 1.29 0.01", "Si -2.374 1.115 0.164", "Si -2.277 -1.365 -0.001", "Si 0.121 2.746 0.18", "V -2.225 0.019 -2.112", "V -1.138 -1.979 2.14", "V 2.295 -0.011 -2.128", "V 1.159 1.946 2.166", "Si 2.248 -2.6 -2.116", "Si 1.134 -3.245 2.126", "Si 2.289 2.587 -2.103", "Si -2.287 -2.596 -2.116", "Si 3.396 0.682 2.112", "Si -1.148 3.246 2.154", "Si -3.395 -0.704 2.125", "Si -2.423 2.819 -2.31", "Si 0.043 -1.323 4.223", "Si 1.132 -0.704 -4.23", "V -0.006 -3.908 -2.098", "V -0.041 3.908 -2.107", "V -2.22 3.901 -0.003"]}}, "run_times": ["r²SCAN relaxation of the perfect crystal in our DFT code (9 atoms): 11 s on 8 vCPUs (AMD EPYC).", "r²SCAN relaxations from several starts, without symmetry, in our DFT code, 4 runs (72 to 73 atoms): 293 to 1,602 s each on 16 vCPUs (AMD EPYC, Intel Xeon, Intel Xeon 6975P-C).", "r²SCAN search for lower electronic states in our DFT code, 4 runs (72 to 73 atoms): 359 to 948 s each on 16 vCPUs (AMD EPYC, Intel Xeon).", "PBEsol stresses of the perfect crystal, for its volume, in our DFT code (9 atoms): 23 s on 8 vCPUs (AMD EPYC).", "PBEsol search for lower electronic states in our DFT code, 4 runs (72 to 73 atoms): 118 to 302 s each on 16 vCPUs (AMD EPYC, Intel Xeon 6975P-C).", "RPBE stresses of the perfect crystal, for its volume, in our DFT code (9 atoms): 23 s on 8 vCPUs (AMD EPYC).", "RPBE search for lower electronic states in our DFT code, 4 runs (72 to 73 atoms): 163 to 237 s each on 16 vCPUs (AMD EPYC, Intel Xeon).", "r²SCAN relaxation in our DFT code, 2 runs (243 to 244 atoms): 336 to 744 s each on 16 vCPUs (AMD EPYC, Intel Xeon).", "r²SCAN residual resistivity in our DFT code, in which at least one calculation stopped for want of memory, 4 runs: 121 to 663 s each on 16 vCPUs (AMD EPYC 9R45, Intel Xeon, Intel Xeon 6975P-C).", "r²SCAN residual resistivity in our DFT code, 4 runs (243 to 244 atoms): 49 to 66 s each on one H100.", "PBEsol residual resistivity in our DFT code (244 atoms): 1,454 s on 16 vCPUs (AMD EPYC 9755).", "RPBE residual resistivity in our DFT code, in which at least one calculation stopped for want of memory, 4 runs: 104 to 515 s each on 16 vCPUs (AMD EPYC, Intel Xeon).", "RPBE residual resistivity in our DFT code, 4 runs (243 to 244 atoms): 39 to 82 s each on one H100.", "LAK stresses of the perfect crystal, for its volume, in our DFT code (9 atoms): 27 s on 8 vCPUs (AMD EPYC).", "LAK residual resistivity in our DFT code, in which at least one calculation stopped for want of memory, 4 runs: 106 to 148 s each on 16 vCPUs (AMD EPYC, AMD EPYC 9R45, Intel Xeon 6975P-C).", "LAK residual resistivity in our DFT code, 4 runs (243 to 244 atoms): 53 to 69 s each on one H100.", "r²SCAN residual resistivity in our DFT code, 7 runs (72 to 73 atoms): 155 to 580 s each on 16 vCPUs (AMD EPYC, AMD EPYC 9R45, Intel Xeon, Intel Xeon 6975P-C).", "r²SCAN single point on the perfect supercell in our DFT code, 2 runs (72 to 243 atoms): 14 to 76 s each on 16 vCPUs (AMD EPYC).", "PBEsol single point on the perfect supercell in our DFT code (243 atoms): 58 s on 16 vCPUs (AMD EPYC).", "RPBE single point on the perfect supercell in our DFT code (243 atoms): 62 s on 16 vCPUs (AMD EPYC).", "r²SCAN stresses of the perfect crystal, for its volume, in our DFT code (9 atoms): 35 s on 8 vCPUs (AMD EPYC).", "r²SCAN relaxation in our DFT code, in which at least one calculation stopped for want of memory, 2 runs: 263 to 290 s each on 16 vCPUs (AMD EPYC, Intel Xeon).", "r²SCAN relaxation in our DFT code, 2 runs (243 atoms): 30 to 31 s each on one H100.", "PBEsol residual resistivity in our DFT code, in which at least one calculation stopped for want of memory, 3 runs: 89 to 172 s each on 16 vCPUs (AMD EPYC, AMD EPYC 9755).", "PBEsol residual resistivity in our DFT code, 3 runs (243 atoms): 39 to 47 s each on one H100."]}